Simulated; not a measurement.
{"formula": "K3Ni2F7", "space_group": "I4/mmm", "property": "electronic permittivity and Born charges", "method": {"name": "HSE06 perturbation theory, with the ions held, on the structure from r²SCAN+U (U = 2.4 eV on Ni), in its magnetic order and averaged over that order's domains", "program": "dft", "known_error": "In our tests of HSE06 on 15 magnetic insulators, beside four in which it gave no value or didn't finish, the electronic permittivity was typically 6% from the measured one, and no crystal's mean error was much over 10%, except in two compounds of Eu, whose values were 20 and 51% too high."}, "notes": ["The indices and the reflectance, at normal incidence, hold well below the gap and above the vibrations, and the polarisability is by Clausius and Mossotti's relation. A single permittivity is a mean over directions, and the single index and the reflectance follow from the mean electronic permittivity. The principal indices are listed lowest first, and the birefringence is their spread.", "Tensors have x along a and y in the plane of a and b, and a Born tensor is that of the atom at its site's listed position, with a row for each direction of the field. An element's sites are numbered in the structure's order.", "The structure's stability wasn't tested in HSE06.", "The remaining notes are on the crystal's structure and ground state.", "In our tests on five chlorides and bromides, the gap in r²SCAN with a U was up to 1.5 eV too narrow. We have tested no fluoride, whose gap may be several eV too narrow.", "r²SCAN+U can choose the wrong magnetic order, or give one to a crystal that really has none."], "structure": {"cell": {"a": 4.015, "c": 21.018}, "sites": [["K", "2a", 0, 0, 0], ["K", "4e", 0, 0, 0.1845], ["Ni", "4e", 0, 0, 0.4038], ["F", "2b", 0, 0, 0.5], ["F", "4e", 0, 0, 0.3089], ["F", "8g", 0, 0.5, 0.095]], "relaxed_in": "r²SCAN+U (U = 2.4 eV on Ni)", "starting_structure": "a calculated one from the Materials Project"}, "values": {"electronic_permittivity": 2.17, "refractive_index": 1.47, "principal_refractive_indices": [1.468, 1.478, 1.478], "birefringence": 0.01, "reflectance_below_the_gap": 0.037, "electronic_polarisability_Å3_per_formula_unit": 11.4, "electronic_permittivity_tensor": [[2.18, 0, 0], [0, 2.18, 0], [0, 0, 2.15]], "born_charges_e": [{"site": "K1", "mean": 1.18, "tensor": [[1.2, 0, 0], [0, 1.2, 0], [0, 0, 1.13]]}, {"site": "K2", "mean": 1.19, "tensor": [[1.16, 0, 0], [0, 1.16, 0], [0, 0, 1.26]]}, {"site": "Ni", "mean": 2.12, "tensor": [[2.17, 0, 0], [0, 2.17, 0], [0, 0, 2.02]]}, {"site": "F1", "mean": -1.1, "tensor": [[-0.83, 0, 0], [0, -0.83, 0], [0, 0, -1.63]]}, {"site": "F2", "mean": -1.12, "tensor": [[-0.94, 0, 0], [0, -0.94, 0], [0, 0, -1.48]]}, {"site": "F3", "mean": -1.12, "tensor": [[-1.74, 0, 0], [0, -0.84, 0], [0, 0, -0.77]]}]}, "ground_state": {"method": "r²SCAN+U", "program": "dft", "energy_above_hull_meV_per_atom": 0, "magnetic_order": "antiferromagnetic"}, "run_times": {"this_property": ["HSE06 single point (24 atoms, 15 k-points, spin-polarised): 23 s on 16 vCPUs (AMD EPYC).", "HSE06 DFPT permittivity and Born charges with their ground state (24 atoms, 15 k-points, further k-points of its own for the field's response, spin-polarised): 3.1 min on 32 vCPUs (AMD EPYC).", "Together these used 1.8 vCPU-hours."]}}